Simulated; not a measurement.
{"formula": "AuSn4", "space_group": "Ccce", "property": "a calculation that gave no result", "of": {"calculation": "a search for hops corrected by DFT", "settings": {"ion": "Sn", "by": "interstitial", "directions": 1}}, "method": {"name": "a search for hops corrected by DFT, for the crystal as relaxed in r²SCAN", "program": "UPET 0.3.1, and the DFT code"}, "notes": ["The remaining notes are on the crystal's structure and ground state.", "r²SCAN puts grey tin, the reference for Sn, about 0.1 eV per atom too far below white tin, the metal (against the real difference in Mehl et al., arXiv:2010.07168). So a metal's formation energy can be about 0.1 eV too high for each Sn atom, as our fit to measured intermetallics also finds, with a wide scatter. That changes its energy above the hull only where elemental Sn is a competing phase."], "caution": "Some of these results are doubtful; see the notes after them.", "structure": {"origin_choice": 2, "cell": {"a": 6.577, "b": 11.853, "c": 6.538}, "sites": [["Au", "4a", 0, 0.25, 0.25], ["Sn", "16i", 0.1647, 0.1194, 0.5852]], "relaxed_in": "r²SCAN", "starting_structure": "a measured one from the Crystallography Open Database"}, "ground_state": {"method": "r²SCAN", "program": "dft", "energy_above_hull_meV_per_atom": 85, "magnetic_order": "none"}, "notes_on_the_results": {"notes": ["No barrier is given for interstitial Sn, since one candidate hop's saddle wasn't reached or wasn't sought, and the learned potential's rough energy halfway along it leaves open that this hop gives a lower path. The search ran in the learned potential PET-MAD, in a supercell of 60 atoms that repeats every 11.9 Å, with the crystal's lattice held. The interstitial is neutral, since the crystal is a metal. As the potential relaxes it in this supercell, without DFT, the interstitial can rest in several forms. Form A is at (0.00, 0.18, 0.25), with 1 Au at 2.68 Å and 4 Sn at 2.92 Å (1 atom of Au has moved 1.9 Å). Form B, which is 0.51 eV higher, is a pair of Sn atoms 2.85 Å apart that share one Sn site. Form C, which is 0.52 eV higher, is spread out, with 3 Sn atoms off their sites in place of 2, whose sites span 3.46 Å. Form D, which is 0.57 eV higher, is at (0.54, 0.57, 0.17), with 1 Au at 2.72 Å and 6 Sn at 2.85 to 3.13 Å. In r²SCAN, form A is the lowest, and form D is 0.59 eV higher and form C is 0.59 eV higher. Energies are counted from the interstitial's lowest form, and the potential's values, in the same supercell, are in brackets. Those, and the lengths of the hops, come from structures that the potential relaxed and DFT didn't. The interstitial's hops calculated in r²SCAN are one from form A to form C, in which 3 atoms move together, by 2.03, 1.85 and 1.08 Å, with its saddle at 0.60 eV (0.57); one from form A to form C, in which 3 atoms move together, by 1.62, 1.13 and 1.08 Å, at 0.60 eV (0.54). The potential's own energies, on structures that it relaxed and DFT didn't, give 0.57 eV in this supercell. Taken as they stand, DFT's give a path in the ac plane at 0.60 eV. That figure fails a check, so it may be far off, and doesn't count as a value. In the supercell the potential has 0.57 eV for the saddle that limits its own easiest path, and on the same structures, with no atom moved, a second potential, PET-OMat, has 0.41 eV.", "In hindsight, the atoms don't move in step in the hop whose moves are 2.03, 1.85 and 1.08 Å, though they're said to move together. At the top of its path, at least one of them has under a third of the fastest one's pace, for the length of its move.", "The remaining notes are on the crystal's structure and ground state.", "The crystal's relaxation began in space group Aea2 with 10 atoms in the primitive cell, and ended within 0.03 Å of the higher symmetry of space group Ccce."]}, "run_times": {"this_calculation": ["The learned potential PET-MAD, relaxations and nudged elastic bands for an interstitial's hops (61 atoms, at least 9 paths, minima and saddles relaxed again with 301 atoms): 18 min on 16 vCPUs (Intel Xeon).", "The learned potential PET-MAD, finite-difference Hessian to precondition DFT's steps, 5 runs (61 atoms): 33 to 48 s each on 4 vCPUs (AMD EPYC), summing to 3.6 min.", "r²SCAN single point, 10 runs (61 atoms, 48 k-points): 1.9 to 3.2 min each on 16 vCPUs (AMD EPYC), summing to 25 min.", "Together these used 12 vCPU-hours."]}}